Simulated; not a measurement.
{"formula": "LaPdSn", "space_group": "P-62m", "property": "phonon spectrum", "method": {"name": "harmonic phonons by finite displacements in r²SCAN", "program": "The DFT code for the forces and phonopy 4.13 for the interpolation, with our own scripts for the force constants and sums", "known_error": "In our tests on crystals that r²SCAN makes metals without moments, the entropy at 298 K was typically 2% from the measured one and at worst 13% too low (13 crystals), the highest optical frequency at Γ, without any longitudinal shift, typically 4% and at worst 14% (14), and the zone's boundary wasn't tested."}, "notes": ["The force constants are from frozen waves at 6 distinct wavevectors, on a superlattice that is at least 15 Å across.", "The electrons are smeared by 0.15 eV, which weakens any anomaly that comes from the Fermi surface.", "The sums over the modes are given whether or not the crystal survives to each temperature, and leave out anharmonicity, thermal expansion and the electrons' part.", "The k-points can move a metal's low modes far: in our tests a denser mesh raised one by half in one metal, and made a large imaginary one real in another.", "An instability that the Fermi surface causes between the calculated wavevectors could be missed, as could a weak one to a uniform strain.", "The Debye temperature is that of a Debye spectrum with the same mean frequency, and can lie far from the usual one, which rests on the sound waves.", "The dispersion's lines are in the reciprocal axes of the conventional cell, and run from Γ up to the wave that doubles the primitive cell. A point with * is interpolated, which is least sure for the lowest branches, and can make a real mode imaginary.", "The values leave out spin–orbit coupling."], "values": {"has_imaginary_modes": false, "highest_frequency_cm-1": 172, "optical_frequencies_at_gamma_cm-1": [76, 76, 86, 87, 87, 87, 87, 88, 92, 92, 96, 96, 110, 110, 115, 119, 119, 132, 132, 141, 141, 150, 155, 167], "frequencies_at_zone_boundary_cm-1": {"M": [50, 51, 51, 58, 76, 77, 82, 83, 83, 85, 86, 93, 96, 98, 100, 103, 110, 120, 120, 123, 129, 132, 134, 146, 149, 149, 164], "L": [65, 69, 72, 74, 77, 78, 78, 83, 84, 86, 87, 91, 95, 96, 103, 104, 113, 117, 117, 118, 131, 137, 143, 151, 151, 157, 170], "A": [69, 71, 71, 76, 76, 82, 82, 86, 86, 89, 90, 90, 96, 96, 97, 108, 110, 116, 116, 125, 134, 135, 140, 140, 156, 156, 172]}, "dispersion_cm-1": {"(ζ, 0, 0)": {"ζ = 0": [0, 0, 0, 76, 76, 86, 87, 87, 87, 87, 88, 92, 92, 96, 96, 110, 110, 115, 119, 119, 132, 132, 141, 141, 150, 155, 167], "ζ = 1/4*": [26, 28, 48, 70, 75, 76, 82, 84, 84, 86, 91, 94, 94, 98, 100, 108, 110, 113, 121, 126, 126, 129, 143, 145, 149, 150, 165], "ζ = 1/2": [50, 51, 51, 58, 76, 77, 82, 83, 83, 85, 86, 93, 96, 98, 100, 103, 110, 120, 120, 123, 129, 132, 134, 146, 149, 149, 164]}, "(ζ, ζ, 0)": {"ζ = 0": [0, 0, 0, 76, 76, 86, 87, 87, 87, 87, 88, 92, 92, 96, 96, 110, 110, 115, 119, 119, 132, 132, 141, 141, 150, 155, 167], "ζ = 1/3*": [57, 58, 58, 59, 63, 63, 83, 83, 86, 90, 90, 94, 97, 97, 98, 107, 107, 115, 127, 127, 128, 128, 128, 148, 148, 148, 164], "ζ = 1/2": [50, 51, 51, 58, 76, 77, 82, 83, 83, 85, 86, 93, 96, 98, 100, 103, 110, 120, 120, 123, 129, 132, 134, 146, 149, 149, 164]}, "(0, 0, ζ)": {"ζ = 0": [0, 0, 0, 76, 76, 86, 87, 87, 87, 87, 88, 92, 92, 96, 96, 110, 110, 115, 119, 119, 132, 132, 141, 141, 150, 155, 167], "ζ = 1/4": [44, 44, 74, 76, 76, 77, 87, 87, 90, 90, 92, 93, 93, 96, 96, 98, 99, 117, 124, 124, 136, 136, 143, 147, 147, 149, 168], "ζ = 1/2": [69, 71, 71, 76, 76, 82, 82, 86, 86, 89, 90, 90, 96, 96, 97, 108, 110, 116, 116, 125, 134, 135, 140, 140, 156, 156, 172]}}, "density_of_states": {"bin_width_cm-1": 10, "percent_of_modes": [0, 0, 0, 1, 2, 3, 6, 10, 17, 15, 7, 7, 8, 8, 10, 3, 2, 1]}, "mean_frequency_cm-1": 104, "mean_frequency_by_element_cm-1": {"La": 102, "Pd": 95, "Sn": 114}, "debye_temperature_of_the_mean_frequency_K": 199, "widest_gap_cm-1": 7, "branch_groups": [{"branches": 26, "range_cm-1": [0, 157], "kinetic_energy_percent": {"La": 34, "Sn": 33, "Pd": 33}}, {"branches": 1, "range_cm-1": [164, 172], "kinetic_energy_percent": {"Pd": 49, "Sn": 44}}], "zero_point_energy_meV_per_atom": 19.3, "vibrational_free_energy_meV_per_atom": {"50 K": 18, "100 K": 12, "200 K": -17, "298 K": -56, "600 K": -223, "1000 K": -505}, "vibrational_entropy_J_per_K_mol_atoms": {"50 K": 6.7, "100 K": 18.6, "200 K": 34.2, "298 K": 43.8, "600 K": 61.0, "1000 K": 73.7}, "isochoric_heat_capacity_J_per_K_mol_atoms": {"50 K": 12.8, "100 K": 20.6, "200 K": 23.7, "298 K": 24.4, "600 K": 24.8, "1000 K": 24.9}, "isochoric_specific_heat_at_298_K_J_per_g_K": 0.201, "mean_on_site_force_constant_N_per_m": {"La": 93, "Pd": 61, "Sn": 98}, "rms_displacement_along_one_axis_at_298_K_Å": {"La": 0.086, "Pd": 0.101, "Sn": 0.086}, "rms_displacement_along_one_axis_at_0_K_Å": {"La": 0.036, "Pd": 0.043, "Sn": 0.038}, "rms_displacement_by_axis_at_298_K_Å": {"La": {"c": 0.087, "perpendicular to c": 0.086}, "Pd": {"c": 0.098, "perpendicular to c": 0.103}, "Sn": {"c": 0.085, "perpendicular to c": 0.086}}}, "structure": {"cell": {"a": 7.7, "c": 4.213}, "sites": [["La", "3f", 0.4152, 0, 0], ["Pd", "1a", 0, 0, 0], ["Pd", "2d", "1/3", "2/3", 0.5], ["Sn", "3g", 0.7536, 0, 0.5]], "relaxed_in": "r²SCAN", "starting_structure": "a calculated one from the Materials Project"}, "ground_state": {"method": "r²SCAN", "program": "dft", "energy_above_hull_meV_per_atom": 0, "magnetic_order": "none"}, "notes_on_the_results": {"notes": ["The zone's boundary is listed only where a wave doubles the cell. The softest mode there has 38% of its kinetic energy on Sn, 36% on La and 26% on Pd, and moves the atoms mostly along c. La moves furthest."]}, "run_times": {"this_property": ["r²SCAN single point (9 atoms, 576 k-points): 47 s on 4 vCPUs (AMD EPYC).", "r²SCAN single point, 39 runs: from 44 s (9 atoms, 576 k-points) to 4.8 min (36 atoms, 144 k-points) on 16 vCPUs (AMD EPYC), summing to 84 min.", "phonopy, phonon spectrum and thermal properties from given force constants (9 atoms): 2 s on 4 vCPUs (AMD EPYC).", "phonopy, phonon density of states from given force constants (9 atoms): 2 s on 4 vCPUs (AMD EPYC).", "phonopy, phonon dispersion from given force constants (9 atoms): 1 s on 4 vCPUs (AMD EPYC).", "Together these used 22 vCPU-hours."]}}